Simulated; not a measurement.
{"formula": "NbO(PO4)", "space_group": "Cc", "property": "spin–orbit splittings at the band edges", "method": {"name": "r²SCAN with spin–orbit coupling", "program": "dft", "known_error": "In our tests on 11 semiconductors with no atom heavier than tellurium, r²SCAN's split-off energies were typically 5% under the measured ones (in Carrier and Wei, arXiv:cond-mat/0403409), while its gaps are usually too narrow, and its spin splittings have had only one test against measurement (Sakano et al., arXiv:1205.3005)."}, "notes": ["The bands, and so the gap, were made self-consistent with spin–orbit coupling, with no atom moved.", "Coordinates of k are in the reciprocal axes of the conventional cell.", "The remaining notes are on the crystal's structure and ground state.", "In a wide-gap oxide of Ti, V, Nb, Ta, Mo or W, the gap in r²SCAN is typically 0 to 15% below the measured edge of absorption, by our tests."], "values": {"r²SCAN_gap_without_the_coupling_eV": 3.67, "r²SCAN_gap_with_the_coupling_eV": 3.67, "valence_top_at": "zone-boundary point k = (0.5, 0.5, −0.5)", "conduction_bottom_at": "Γ", "valence_spin_splitting_meV": 0, "valence_spin_splitting_coefficient_α_eV_Å": "under 0.05", "conduction_spin_splitting_meV": 0, "conduction_spin_splitting_coefficient_α_eV_Å": "under 0.05"}, "structure": {"cell": {"a": 7.483, "b": 7.35, "c": 7.514, "beta": 119.33}, "sites": [["Nb", "4a", 0, 0.2383, 0], ["P", "4a", 0.2231, 0.3731, 0.7243], ["O", "4a", 0.0584, 0.4967, 0.5609], ["O", "4a", 0.1264, 0.2518, 0.8186], ["O", "4a", 0.225, 0.1735, 0.2256], ["O", "4a", 0.3172, 0.2543, 0.6253], ["O", "4a", 0.3917, 0.4908, 0.8924]], "relaxed_in": "r²SCAN", "starting_structure": "a calculated one from the Open Quantum Materials Database"}, "ground_state": {"method": "r²SCAN", "program": "dft", "energy_above_hull_meV_per_atom": 11, "magnetic_order": "none"}, "notes_on_the_results": {"notes": ["Without the coupling, neither edge is a threefold level that lies clear of the other bands, so no split-off energy is given.", "Spins at the valence edge: the band's two branches lie within 1 meV of each other. Near the zone-boundary point k = (0.5, 0.5, −0.5) they have no splitting that is linear in k, or one with a coefficient under 0.05 eV Å. The fit gives about 0.013, which is too small to be resolved here.", "Spins at the conduction edge: the band's two branches lie within 1 meV of each other. Near Γ they have no splitting that is linear in k, or one with a coefficient under 0.05 eV Å. The fit gives about 0.022, which is too small to be resolved here.", "The remaining notes are on the crystal's structure and ground state.", "The crystal lies 11 meV per atom above another structure of this formula, a measured one (COD 8103499) in space group P2_1/c."]}, "run_times": {"this_property": ["r²SCAN+SOC single point with band energies (14 atoms, 54 k-points, with a search for the band edges over many further k-points): 30 s on 16 vCPUs (AMD EPYC)."]}}